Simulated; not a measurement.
{"subject": "Diffusion of one W adatom on W(110) with Ge in a quarter of its top layer", "series": ["Adatoms on W(110) with Ge in a quarter of its top layer, in which the adatom changes", "W adatoms on W(110), with a solute in a quarter of its top layer, in which the solute changes"], "substrate": "The cell has W₆₀Ge₄ and one adatom, in 10.95 × 10.95 Å at 109°, and is 22.2 Å high. It was cut from the bcc crystal (a = 3.162 Å in r²SCAN+rVV10), with close-packed rows along x, and its lowest 32 atoms are held. The added element's arrangement is a chosen model, p(2×2), and wasn't compared with others, such as mixed, clustered or misfitted ones. The clean slab was relaxed in each semilocal method, also from one random shake, which found nothing lower by over 0.02 eV. No other reconstruction was tried, whatever the real face does.", "method": {"r²SCAN+rVV10": "Plane-wave PAW in the DFT code, with a cutoff of 450 eV (the middle of a smooth one), 3 × 3 k-points centred on Γ, Gaussian smearing of 0.15 eV extrapolated to zero, and a dipole correction. Spin is collinear, with a free moment. Each site and saddle is converged to 0.03 eV/Å on DFT's own forces, and each saddle's DFT curvature along its path is negative or nearly zero, unless a doubt says otherwise. Forces had an SCF tolerance of 1e-6 eV an atom, which is looser than the default. Each energy had the default, and the program's search for lower electronic states.", "PBEsol": "Converged in the same way at its own lattice constant (-0.2%), with a cutoff of 420 eV. Its points began at r²SCAN+rVV10's, and it had no search of its own for other sites or paths.", "RPBE": "Converged in the same way at its own lattice constant (+1.1%), with a cutoff of 420 eV. Its points began at r²SCAN+rVV10's, and it had no search of its own for other sites or paths.", "search": "The learned potential PET-MAD-S v1.6.0 and then PET-OMat-S v1.0.0, corrected to this case's 34 r²SCAN+rVV10 points, proposed the structures. From 14 unlike places it found 2 sites and traced 5 paths between sites, and 5 exchanges with one surface atom, of which DFT followed the lowest if it came within about 0.6 eV of the hops. Every energy here is DFT's, but which sites a saddle joins, and the stability of each point in other directions, rest on that corrected potential.", "left_out": "The energies have no zero-point or thermal part, and no spin–orbit coupling. The cell is neutral, and the surface has no defects but those named."}, "known_errors": ["No measurement on a strained, capped, alloyed or partly covered metal was compared. Against 87 measured barriers on flat faces, mostly of metals, r²SCAN+rVV10's median error is 26% (0.08 eV), more often too high than too low, which misses our mark of 20%. Between cases that share an adatom or a substrate and differ by over 0.1 eV, it has the right order in 169 of 186 pairs, with a mean error of 47% of the mean difference. The measurements have errors too, and those of different laboratories sometimes differ severalfold. On the 67 that all three have, the median errors are 25% in r²SCAN+rVV10, 26% in PBEsol and 19% in RPBE.", "Against 26 measured adsorption energies of metal atoms, nearly all on metals, r²SCAN+rVV10's median error is 26% (0.53 eV; always guessing the measured median gives 15%), and it binds too strongly in 21. That misses our mark of 10%.", "A harder search from other starts, begun on another potential, was made for 24 random cases of this sort. It changed none of 31 barriers by over 0.03 eV, and 2 more had a value in only one of the searches. Rearranged structures are only met by chance, and it met one over 0.1 eV below the usual search's lowest in 1 of those cases. In one its lowest site was 1.6 eV (20%) higher.", "In 15 random cases on flat metals, two more layers with a finer k-mesh and more vacuum changed barriers by a mean of 0.01 eV (2% of their mean size) and at most 0.03 eV, and adsorption energies by a mean of 0.04 eV (1% or less of their mean size) and at most 0.14 eV. In 1 case the larger cell gave no barrier. In one more the two cells' lowest sites were unlike structures, 2.8 eV apart.", "In 11 random cases on flat metals, a wider cell changed barriers by a mean of 0.01 eV (3% of their mean size) and at most 0.07 eV, and adsorption energies by a mean of 0.04 eV (1% of their mean size) and at most 0.11 eV. In one more the two cells' lowest sites were unlike structures, 1.1 eV apart."], "meanings": "An adsorption energy is from the clean slab and the free atom, and is negative where the atom binds. A barrier for hopping is the highest saddle on the lowest route that was found from the adatom's lowest site to a copy of it, less that site's energy. A structure counts as rearranged, and not as a site, if an atom of the slab has left its place, or if the adatom lies over 2 Å below where it would touch the slab from above (by covalent radii). In an exchange the adatom takes a surface atom's place, and that atom becomes the adatom. Its barrier also counts from the lowest site.", "energies_eV": {"barrier for hopping, in the easiest direction": {"r²SCAN+rVV10": 1.085, "PBEsol": 1.05, "RPBE": 0.988}, "barrier for exchange with a surface atom": {"r²SCAN+rVV10": 0.22, "PBEsol": 0.221, "RPBE": 0.185}, "adsorption energy": {"r²SCAN+rVV10": -5.925, "PBEsol": -6.741, "RPBE": -5.476}, "energy after an exchange, from the adatom's lowest site": {"r²SCAN+rVV10": -2.653}}, "agreement_between_methods": ["The barrier for hopping spans 0.097 eV among these 3 methods, or 9% of their mean size.", "The adsorption energy spans 1.265 eV among these 3 methods, or 21% of their mean size.", "Of the easiest hop and exchange, exchange is lower in r²SCAN+rVV10, PBEsol and RPBE.", "They agree on the sign of each energy that more than one of them gives."], "rates_per_second": {"about": "At 25, 100, 250 and 400 °C, for crossing one copy of that saddle from the site that its barrier counts from, by transition-state theory with no tunnelling or recrossing. Every method takes r²SCAN+rVV10's prefactors, which treat the adatom alone, on a held slab, as a quantum harmonic oscillator. The prefactors haven't been checked against measurements, and an error of 0.1 eV in a barrier changes a rate 49-fold at 25 °C and 5.6-fold at 400 °C.", "hopping, in the easiest direction": {"prefactor": "2.3e12, 2.3e12, 2.3e12, 2.3e12 (from vibrations of 2.9, 4.0 and 5.0 THz at the site, and 4.5 and 5.6 THz across the saddle)", "r²SCAN+rVV10": "1.0e-6, 5.1e-3, 8.1e1, 1.7e4", "PBEsol": "4.1e-6, 1.5e-2, 1.8e2, 3.2e4", "RPBE": "4.6e-5, 1.0e-1, 6.9e2, 9.2e4", "fastest_over_slowest": "44, 20, 8.6, 5.3"}, "exchange with a surface atom": {"prefactor": "2.3e12, 2.3e12, 2.3e12, 2.3e12 (assumed to be that for hopping in the easiest direction, so these rates may be tenfold off or more)", "r²SCAN+rVV10": "4.4e8, 2.4e9, 1.7e10, 5.2e10", "PBEsol": "4.2e8, 2.4e9, 1.7e10, 5.1e10", "RPBE": "1.7e9, 7.3e9, 3.8e10, 9.4e10", "fastest_over_slowest": "4.1, 3.1, 2.2, 1.9"}}, "routes_in_r²SCAN+rVV10": {"barrier for hopping, in the easiest direction": "Routes of this height span the whole plane. On the corrected potential one of them has 2 moves, of 2.6 and 2.9 Å, and advances by (1.8, -5.2) Å.", "barrier for exchange with a surface atom": "On the corrected potential the Ge atom that is pushed out ends 3.1 Å from where the adatom was."}, "sites_and_saddles_in_r²SCAN+rVV10": {"lowest site": {"place": "a long bridge (the lattice's own site)", "nearest_neighbours_A": "1 W at 2.44, 1 Ge at 2.46, 2 W at 2.59", "height_over_the_clean_slab's_outermost_atom_A": 1.29, "most_displaced_atom_of_the_slab": "Ge, by 0.54 Å", "adatom's_Bader_charge_e": -0.16, "adatom's_Hirshfeld_moment_muB": 0.0, "change_in_the_work_function_eV": -0.42, "atoms_around_the_adatom_A": "W 0.00 0.00 0.00; W 1.09 1.54 -1.56; Ge -1.20 -1.70 -1.31; W 1.77 -1.17 -1.49; W -1.69 1.28 -1.49; W 0.02 0.03 -3.69"}, "saddle of the hop": {"energy_over_the_lowest_site_eV": 1.085, "place": "0.2 Å from a short bridge", "nearest_neighbours_A": "1 W at 2.33, 1 Ge at 2.38", "height_over_the_clean_slab's_outermost_atom_A": 1.39, "most_displaced_atom_of_the_slab": "Ge, by 0.67 Å", "adatom's_Bader_charge_e": -0.03, "adatom's_Hirshfeld_moment_muB": 0.0, "change_in_the_work_function_eV": -0.45, "adatom's_rough_share_of_the_motion_along_the_path": 0.88, "atoms_around_the_adatom_A": "W 0.00 0.00 0.00; W 1.64 -0.11 -1.65; Ge -1.84 -0.20 -1.50; W -0.28 -2.40 -1.54; W 0.66 2.40 -1.62; W -2.07 2.50 -1.64; W -0.26 1.14 -3.79; W 2.48 -2.72 -1.66; W 0.62 -1.41 -3.83"}, "saddle of the exchange": {"energy_over_the_lowest_site_eV": 0.22, "nearest_neighbours_A": "1 Ge at 2.45, 1 W at 2.49, 2 W at 2.55", "height_over_the_clean_slab's_outermost_atom_A": 1.01, "most_displaced_atom_of_the_slab": "Ge, by 1.29 Å, with its neighbours 1 W at 2.45, 1 W at 2.48, 2 W at 2.57 Å", "adatom's_Bader_charge_e": -0.11, "adatom's_Hirshfeld_moment_muB": 0.53, "cell's_moment_muB": 0.77, "change_in_the_work_function_eV": -0.21, "adatom's_rough_share_of_the_motion_along_the_path": 0.25, "atoms_around_the_adatom_A": "W 0.00 0.00 0.00; Ge 1.40 1.98 -0.35; W -1.23 -1.74 -1.29; W -1.98 0.99 -1.27; W 1.60 -1.54 -1.27; W -0.14 -0.20 -3.35; W -0.16 3.80 -1.27; W 3.63 1.12 -1.27"}, "end of the exchange": {"energy_over_the_lowest_site_eV": -2.653, "nearest_neighbours_A": "1 Ge at 2.49, 1 W at 2.67, 2 W at 2.72, 1 W at 2.74, 2 W at 2.77, 1 W at 3.10, 2 W at 3.11", "height_over_the_clean_slab's_outermost_atom_A": -0.24, "most_displaced_atom_of_the_slab": "Ge, by 2.26 Å, with its neighbours 1 W at 2.49, 1 W at 2.52, 2 W at 2.88 Å", "place": "in the place of the atom that it pushed out", "adatom's_Bader_charge_e": 0.04, "adatom's_Hirshfeld_moment_muB": 0.0, "change_in_the_work_function_eV": 0.09, "atoms_around_the_adatom_A": "W 0.00 0.00 0.00; Ge 0.96 1.36 1.85; W -0.87 -1.23 -2.20; W -2.72 0.05 -0.05; W 0.95 -2.55 -0.05; W 0.96 1.36 -2.17; W -0.84 2.64 0.01; W 2.77 0.09 0.01; W -1.79 -2.53 -0.07; W 1.85 -1.21 -2.18; W -1.76 1.34 -2.18; W 1.94 2.75 -0.01"}, "other site 1": {"energy_over_the_lowest_site_eV": 0.122, "place": "a long bridge (the lattice's own site)", "nearest_neighbours_A": "2 W at 2.44, 1 W at 2.73", "height_over_the_clean_slab's_outermost_atom_A": 1.54, "most_displaced_atom_of_the_slab": "Ge, by 0.11 Å", "adatom's_Bader_charge_e": -0.13, "adatom's_Hirshfeld_moment_muB": 0.0, "change_in_the_work_function_eV": -0.55, "atoms_around_the_adatom_A": "W 0.00 0.00 0.00; W -0.84 -1.41 -1.80; W 1.05 1.27 -1.80; W -1.72 1.21 -1.75; Ge 1.94 -1.36 -1.43; W 0.16 -0.11 -3.96; Ge -3.58 -1.46 -1.57; Ge 0.19 3.87 -1.57"}}, "clean_surface": {"work_function_eV": {"r²SCAN+rVV10": 4.72, "PBEsol": 4.71, "RPBE": 4.45}, "top_layer's_d_band_centre_from_the_Fermi_level_eV": {"r²SCAN+rVV10": {"W": -0.05}}}, "free_atom": {"moment_muB": {"r²SCAN+rVV10": 6.0, "PBEsol": 6.0, "RPBE": 6.0}, "note": "Each is that method's lowest state, while the real atom has 4 unpaired electrons (by ASE's table)."}, "run_times": ["r²SCAN+rVV10 relaxation of a bulk metal in the DFT code (1 atoms): 9 s on 8 vCPUs (AMD EPYC).", "r²SCAN+rVV10 relaxation of a clean slab (64 atoms): 473 s on 16 vCPUs (AMD EPYC).", "search for sites and paths on the learned potential PET-MAD-S v1.6.0 (65 atoms): 239 s on 8 vCPUs (Intel Xeon).", "r²SCAN+rVV10 single points that steer the search in the DFT code, 8 runs (65 atoms): 128 to 496 s each on 16 vCPUs (AMD EPYC, Intel Xeon, Intel Xeon 6975P-C).", "search for sites and paths on the learned potential PET-OMat-S v1.0.0, corrected to the DFT points so far, 2 runs (65 atoms): 351 to 539 s each on 8 vCPUs (Intel Xeon).", "r²SCAN+rVV10 points that settle a minimum, and its search for lower states, in the DFT code, 3 runs (65 atoms): 1,149 to 1,236 s each on 16 vCPUs (AMD EPYC 9755, Intel Xeon).", "r²SCAN+rVV10 points that settle a saddle, and its search for lower states, in the DFT code, 3 runs (65 atoms): 596 to 5,068 s each on 16 vCPUs (AMD EPYC, Intel Xeon 6975P-C).", "r²SCAN+rVV10 single point of a clean slab, with the search for lower states, in the DFT code (64 atoms): 1,289 s on 16 vCPUs (Intel Xeon).", "r²SCAN+rVV10 states of a free atom in the DFT code (1 atoms): 31 s on 8 vCPUs (AMD EPYC).", "r²SCAN+rVV10 single points for the adatom's vibrations in the DFT code, 2 runs (65 atoms): 207 to 434 s each on 16 vCPUs (AMD EPYC, AMD EPYC 9755).", "PBEsol relaxation of a bulk metal in the DFT code (1 atoms): 8 s on 8 vCPUs (AMD EPYC).", "PBEsol relaxation of a clean slab, 2 runs (64 atoms): 38 to 388 s each on 16 vCPUs (AMD EPYC 9755).", "PBEsol single point of a clean slab, with the search for lower states, in the DFT code (64 atoms): 381 s on 16 vCPUs (Intel Xeon).", "PBEsol states of a free atom in the DFT code (1 atoms): 13 s on 8 vCPUs (AMD EPYC).", "PBEsol points that settle a minimum, and its search for lower states, in the DFT code, 2 runs (65 atoms): 418 to 813 s each on 16 vCPUs (Intel Xeon, Intel Xeon 6975P-C).", "PBEsol points that settle a saddle, and its search for lower states, in the DFT code, 3 runs (65 atoms): 388 to 535 s each on 16 vCPUs (AMD EPYC).", "RPBE relaxation of a bulk metal in the DFT code (1 atoms): 7 s on 8 vCPUs (AMD EPYC).", "RPBE relaxation of a clean slab, 2 runs (64 atoms): 22 to 757 s each on 16 vCPUs (AMD EPYC, Intel Xeon).", "RPBE single point of a clean slab, with the search for lower states, in the DFT code (64 atoms): 283 s on 16 vCPUs (AMD EPYC).", "RPBE states of a free atom in the DFT code (1 atoms): 13 s on 8 vCPUs (AMD EPYC).", "RPBE points that settle a minimum, and its search for lower states, in the DFT code, 2 runs (65 atoms): 336 to 483 s each on 16 vCPUs (AMD EPYC, Intel Xeon 6975P-C).", "RPBE points that settle a saddle, and its search for lower states, in the DFT code, 3 runs (65 atoms): 484 to 1,311 s each on 16 vCPUs (AMD EPYC, AMD EPYC 9755, Intel Xeon)."]}